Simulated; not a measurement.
{"material": "P6₃/mmc Pt₂Si₃(0001) on P6₃/mmc V₂AlC(0001)", "family": "joints between two conductors", "design": {"substrate": "V2AlC", "film": "Pt2Si3", "fit": 1}, "method": "One abrupt interface between two stoichiometric slabs in vacuum, at 0 K, with the film strained to the substrate. Indices are on the axes of each space group's standard setting. Each crystal was relaxed beforehand in r²SCAN+rVV10 in VASP. The learned potential PET-MAD ranked its faces and endings, and with D3 chose the arrangement, and but for magnetic metals and some other magnets set the film's thinning and inner displacements and each slab's far face, which DFT holds as they are. r²SCAN+rVV10 in our DFT code (PAW, 480 eV, dipole correction) relaxed up to 6 Å on each side of the interface, and the same atoms of each slab alone, for up to three pairs of endings. The values are those of the pair with the highest work of separation less the cost of its two cuts, which is the potential's less what the bare slabs gain in DFT.", "check_against_measurements": {"summary": "The works were compared with published values for 30 pairs. The 6 pairs of solid elements, whose values rest on estimated surface energies, were 0.27 J/m² off (root mean square), but the 24 of a metal on a carbide, nitride or boride, mostly measured as liquid drops and then raised by 28% (the median by which the solid metals' calculated surface energies exceed their liquids' measured surface tensions), were 1.3 J/m² too high on average, and their differences hardly beat predicting none (1.15 against 1.26 J/m²). The work functions of 41 faces, nearly all of elements, were 0.31 eV off, and 0.11 eV too low on average. Works between other compounds, and the distance, are unchecked. About a fifth of the library was added after this comparison: most of its magnets, ordered alloys and semimetals, every crystal of over 24 atoms, and those with Pr, Nd or a noble gas.", "properties": {"work of separation": {"bar": "missed, with an error in a change of 1.18 J/m², against a bar of 0.45 and 1.44 for predicting no change", "least_change_taken_as_resolved": "1.45 J/m²"}, "contact potential": {"bar": "missed, with an error in a change of 0.41 eV, against a bar of 0.30 and 0.82 for predicting no change", "least_change_taken_as_resolved": "0.45 eV"}}}, "warnings": ["Nothing tests how far the two crystals would react in time, or whether this interface could be grown. Other faces, endings or oxygen contents can give very different values."], "substrate": {"formula": "V2AlC", "space_group": "P6_3/mmc", "lattice_lengths_A": [2.88, 2.88, 13.097], "face": "(0001)", "cells_in_the_ending": 1, "outer_planes_before_relaxing": "V, C at 1.1 Å, V at 2.3 Å", "on_the_relaxed_bare_face": "each element's outermost atom lies at a depth of 0.0 Å for V, 1.0 Å for C and 4.4 Å for Al", "bare_work_function_eV": 4.9}, "film": {"formula": "Pt2Si3", "space_group": "P6_3/mmc", "lattice_lengths_A": [3.903, 3.903, 12.003], "face": "(0001)", "cells_in_the_ending": 1, "outer_planes_before_relaxing": "Si, Pt at 0.9 Å, Si at 2.2 Å", "on_the_relaxed_bare_face": "each element's outermost atom lies at a depth of 0.0 Å for Si and 0.6 Å for Pt", "note": "The lattice lengths are the unstrained crystal's, and the bare levels the strained film's.", "bare_work_function_eV": 4.49}, "fit": "7 cells of Pt₂Si₃(0001) on 13 of V₂AlC(0001), with [41-50] along [7-5-20], in 93.4 Å² and 174 atoms; the film is strained by +0.6% and +0.6% in the plane and −0.2% along its normal", "values": {"work_of_separation_J_per_m2": 4.35, "shortest_distance_across_A": 2.39, "contact_potential_eV": -0.41}, "standard_errors": {"work_of_separation_J_per_m2": 0.17, "contact_potential_eV": 0.13, "shortest_distance_across_A": 0.04}, "definitions": {"work_of_separation_J_per_m2": "The energy to part the interface into two relaxed slabs, with the film still strained.", "shortest_distance_across_A": "The shortest distance between an atom of the substrate and one of the film.", "contact_potential_eV": "The film's work function less the substrate's, on the bare faces that join.", "standard_errors": "Rough allowances for tied endings, a field in a slab, charge in r²SCAN's bands or a semimetal's gap on the k-mesh. They aren't statistical, and leave out the method's own error."}, "search": ["the learned potential PET-MAD, with D3's dispersion, relaxed 96 placings of 6 pairs of endings, and has a work of separation of 4.60 J/m² for this one", "V₂AlC ends, before relaxing and in one cell of its face, in V, C at 1.1 Å, V at 2.3 Å", "Pt₂Si₃ ends, before relaxing and in one cell of its face, in Si, Pt at 0.9 Å, Si at 2.2 Å"], "other_endings": ["in the same DFT with Pt₂Si₃ ending in Pt, Si at 0.9 Å, Si at 2.4 Å, which ranks 0.30 J/m² behind: contact potential −0.51 eV and work of separation 4.09 J/m², with a bare work function of 4.40 eV for Pt₂Si₃ and Pt–V nearest across (its joined cell's furthest atom, of Si, moved 1.21 Å; less sure, for a rearranged joined cell, the start of a reaction or of mixing and a slab that may have changed form)", "in the same DFT with Pt₂Si₃ ending in Si, Pt at 1.4 Å, Si at 2.2 Å, which ranks 0.40 J/m² behind: contact potential −0.67 eV and work of separation 4.01 J/m², with a bare work function of 4.23 eV for Pt₂Si₃ and Si–V nearest across (its joined cell's furthest atom, of Pt, moved 0.47 Å)", "another pair of endings ties with the first, in this ranking or in the potential's alone, so its values could have come first"], "bonding": "shortest distance across 2.39 Å (Si–V, the film's atom first); contacts within 1.17 times their covalent radii and 0.7 Å of both atoms' shortest: Si–V 22.5 per nm² at 2.39–2.89 Å, Pt–V 17.1 per nm² at 2.78–3.19 Å", "structure": {"cell_A": [[-2.88, 9.976, 0.0], [-7.199, -7.482, 0.0], [0.0, 0.0, 36.0]], "symbols": "Al V C V Al V C V Al V C V Al V C V Al V C V Al V C V Al V C V Al V C V Al V C V Al V C V Al V C V Al V C V Al V C V Al V C V Al V C V Al V C V Al V C V Al V C V Al V C V Al V C V Al V C V Al V C V Al V C V Al V C V Al V C V Al V C V Si Pt Si Pt Si Si Pt Si Pt Si Si Pt Si Pt Si Si Pt Si Pt Si Si Pt Si Pt Si Si Pt Si Pt Si Si Pt Si Pt Si Si Pt Si Pt Si Si Pt Si Pt Si Si Pt Si Pt Si Si Pt Si Pt Si Si Pt Si Pt Si Si Pt Si Pt Si Si Pt Si Pt Si", "substrate_atoms": 104, "positions_from_the_learned_potential_A": [[-5.76, -3.32, 6.57], [-4.32, -4.15, 8.77], [-5.76, -4.98, 9.89], [-5.76, -3.32, 11.03], [-4.32, -4.16, 13.17], [-5.8, -3.28, 15.33], [-5.75, -4.97, 16.36], [-4.31, -4.14, 17.45], [-7.2, -0.83, 6.57], [-5.76, -1.66, 8.77], [-7.2, -2.49, 9.89], [-7.2, -0.83, 11.03], [-5.76, -1.66, 13.17], [-7.2, -0.83, 15.43], [-7.2, -2.48, 16.58], [-5.72, -1.68, 17.71], [-8.64, 1.67, 6.57], [-7.2, 0.83, 8.77], [-8.64, 0.0, 9.89], [-8.64, 1.67, 11.03], [-7.2, 0.83, 13.17], [-8.63, 1.62, 15.36], [-8.63, -0.01, 16.58], [-7.21, 0.87, 17.72], [-4.32, -0.83, 6.57], [-2.88, -1.66, 8.77], [-4.32, -2.49, 9.89], [-4.32, -0.83, 11.03], [-2.88, -1.66, 13.17], [-4.35, -0.82, 15.36], [-4.34, -2.48, 16.43], [-2.86, -1.73, 17.53], [-5.76, 1.67, 6.57], [-4.32, 0.83, 8.77], [-5.76, 0.0, 9.89], [-5.76, 1.67, 11.03], [-4.32, 0.83, 13.17], [-5.79, 1.6, 15.33], [-5.78, -0.01, 16.58], [-4.31, 0.87, 17.57], [-7.2, 4.16, 6.57], [-5.76, 3.33, 8.77], [-7.2, 2.5, 9.89], [-7.2, 4.16, 11.03], [-5.76, 3.33, 13.17], [-7.21, 4.14, 15.28], [-7.2, 2.47, 16.43], [-5.78, 3.33, 17.45], [-2.88, 1.67, 6.57], [-1.44, 0.83, 8.77], [-2.88, 0.0, 9.89], [-2.88, 1.67, 11.03], [-1.44, 0.83, 13.17], [-2.87, 1.65, 15.33], [-2.87, -0.0, 16.45], [-1.44, 0.83, 17.66], [-4.32, 4.16, 6.57], [-2.88, 3.33, 8.77], [-4.32, 2.5, 9.89], [-4.32, 4.16, 11.03], [-2.88, 3.33, 13.17], [-4.3, 4.15, 15.28], [-4.34, 2.48, 16.36], [-2.94, 3.33, 17.53], [-5.76, 6.65, 6.57], [-4.32, 5.82, 8.77], [-5.76, 4.99, 9.89], [-5.76, 6.65, 11.03], [-4.32, 5.82, 13.17], [-5.77, 6.66, 15.28], [-5.76, 4.99, 16.38], [-4.31, 5.8, 17.45], [-7.2, -5.81, 6.57], [-8.64, 3.33, 8.77], [-7.2, -7.48, 9.89], [-7.2, -5.82, 11.03], [-8.64, 3.33, 13.17], [-7.21, -5.83, 15.33], [-0.0, 0.0, 16.45], [-8.6, 3.37, 17.53], [-1.44, 4.16, 6.57], [-7.2, -4.15, 8.77], [-1.44, 2.5, 9.89], [-1.44, 4.16, 11.03], [-7.2, -4.16, 13.17], [-1.41, 4.18, 15.36], [-1.44, 2.48, 16.45], [-7.17, -4.19, 17.57], [-2.88, 6.65, 6.57], [-8.64, -1.66, 8.77], [-2.88, 4.99, 9.89], [-2.88, 6.65, 11.03], [-8.64, -1.66, 13.17], [-2.81, 6.66, 15.33], [-2.85, 4.99, 16.43], [-8.67, -1.69, 17.71], [-1.44, -0.83, 6.57], [-2.88, 8.31, 8.77], [-4.32, 7.49, 9.89], [-1.44, -0.83, 11.03], [-2.88, 8.31, 13.17], [-1.44, -0.82, 15.33], [-4.3, 7.46, 16.36], [-2.92, 8.3, 17.57], [-7.62, 3.68, 29.43], [-4.95, -4.04, 28.78], [-6.8, -5.35, 27.54], [-4.94, -4.07, 26.06], [-7.62, 3.65, 25.21], [-4.95, -4.05, 23.63], [-7.6, 3.69, 22.68], [-6.83, -5.31, 21.64], [-7.05, 3.06, 19.88], [-5.37, -4.9, 19.51], [-5.36, 0.47, 29.43], [-5.56, 2.73, 28.78], [-7.42, 1.42, 27.54], [-5.56, 2.7, 26.06], [-5.35, 0.45, 25.21], [-5.57, 2.71, 23.63], [-5.33, 0.39, 22.84], [-7.38, 1.35, 21.62], [-5.39, 0.57, 20.13], [-4.6, 2.76, 19.52], [-3.71, 4.04, 29.43], [-3.92, 6.29, 28.78], [-5.77, 4.98, 27.54], [-3.91, 6.26, 26.06], [-3.71, 4.01, 25.21], [-3.91, 6.27, 23.63], [-3.75, 4.03, 22.68], [-5.76, 4.97, 21.17], [-3.46, 4.82, 19.87], [-4.43, 7.09, 19.52], [-3.1, -2.73, 29.43], [-3.3, -0.48, 28.78], [-5.15, -1.79, 27.54], [-3.3, -0.51, 26.06], [-3.09, -2.76, 25.21], [-3.3, -0.57, 23.67], [-3.09, -2.79, 22.68], [-5.22, -1.8, 21.64], [-3.91, -2.91, 19.88], [-3.28, -0.46, 19.52], [-1.45, 0.83, 29.43], [-1.66, 3.09, 28.78], [-3.51, 1.77, 27.54], [-1.65, 3.06, 26.06], [-1.44, 0.8, 25.21], [-1.73, 3.1, 23.67], [-1.46, 0.81, 22.97], [-3.54, 1.72, 21.64], [-1.44, 0.82, 20.4], [-1.63, 3.04, 19.52], [-7.01, -3.09, 29.43], [-7.21, -0.83, 28.78], [-1.86, 5.34, 27.54], [-7.2, -0.86, 26.06], [-7.0, -3.12, 25.21], [-7.21, -0.85, 23.7], [-7.08, -3.1, 22.85], [-1.83, 5.38, 21.63], [-6.89, -3.14, 20.13], [-7.2, -0.85, 19.61], [-9.27, 0.12, 29.43], [-9.47, 2.37, 28.78], [-4.12, 8.54, 27.54], [-9.47, 2.35, 26.06], [-9.26, 0.09, 25.21], [-9.42, 2.41, 23.67], [-9.22, 0.16, 22.84], [-4.06, 8.53, 21.63], [-9.33, 0.03, 20.13], [-9.49, 2.37, 19.53]], "relaxed_positions_A": [[-5.76, -3.32, 6.57], [-4.32, -4.15, 8.77], [-5.76, -4.98, 9.89], [-5.76, -3.32, 11.03], [-4.32, -4.16, 13.17], [-5.79, -3.29, 15.33], [-5.76, -4.97, 16.38], [-4.32, -4.13, 17.46], [-7.2, -0.83, 6.57], [-5.76, -1.66, 8.77], [-7.2, -2.49, 9.89], [-7.2, -0.83, 11.03], [-5.76, -1.66, 13.17], [-7.2, -0.83, 15.41], [-7.2, -2.48, 16.56], [-5.74, -1.68, 17.7], [-8.64, 1.67, 6.57], [-7.2, 0.83, 8.77], [-8.64, 0.0, 9.89], [-8.64, 1.67, 11.03], [-7.2, 0.83, 13.17], [-8.65, 1.65, 15.34], [-8.62, -0.01, 16.56], [-7.19, 0.86, 17.68], [-4.32, -0.83, 6.57], [-2.88, -1.66, 8.77], [-4.32, -2.49, 9.89], [-4.32, -0.83, 11.03], [-2.88, -1.66, 13.17], [-4.33, -0.81, 15.35], [-4.34, -2.47, 16.44], [-2.87, -1.72, 17.53], [-5.76, 1.67, 6.57], [-4.32, 0.83, 8.77], [-5.76, 0.0, 9.89], [-5.76, 1.67, 11.03], [-4.32, 0.83, 13.17], [-5.77, 1.62, 15.32], [-5.77, -0.01, 16.55], [-4.31, 0.87, 17.57], [-7.2, 4.16, 6.57], [-5.76, 3.33, 8.77], [-7.2, 2.5, 9.89], [-7.2, 4.16, 11.03], [-5.76, 3.33, 13.17], [-7.21, 4.15, 15.28], [-7.21, 2.47, 16.43], [-5.79, 3.31, 17.45], [-2.88, 1.67, 6.57], [-1.44, 0.83, 8.77], [-2.88, 0.0, 9.89], [-2.88, 1.67, 11.03], [-1.44, 0.83, 13.17], [-2.86, 1.65, 15.32], [-2.87, 0.0, 16.47], [-1.44, 0.83, 17.69], [-4.32, 4.16, 6.57], [-2.88, 3.33, 8.77], [-4.32, 2.5, 9.89], [-4.32, 4.16, 11.03], [-2.88, 3.33, 13.17], [-4.31, 4.16, 15.28], [-4.34, 2.49, 16.37], [-2.93, 3.35, 17.52], [-5.76, 6.65, 6.57], [-4.32, 5.82, 8.77], [-5.76, 4.99, 9.89], [-5.76, 6.65, 11.03], [-4.32, 5.82, 13.17], [-5.76, 6.67, 15.28], [-5.76, 4.99, 16.41], [-4.3, 5.79, 17.45], [-7.2, -5.81, 6.57], [-8.64, 3.33, 8.77], [-7.2, -7.48, 9.89], [-7.2, -5.82, 11.03], [-8.64, 3.33, 13.17], [-7.22, -5.83, 15.32], [-0.01, 0.01, 16.47], [-8.6, 3.36, 17.53], [-1.44, 4.16, 6.57], [-7.2, -4.15, 8.77], [-1.44, 2.5, 9.89], [-1.44, 4.16, 11.03], [-7.2, -4.16, 13.17], [-1.42, 4.16, 15.35], [-1.44, 2.49, 16.46], [-7.18, -4.18, 17.57], [-2.88, 6.65, 6.57], [-8.64, -1.66, 8.77], [-2.88, 4.99, 9.89], [-2.88, 6.65, 11.03], [-8.64, -1.66, 13.17], [-2.83, 6.66, 15.33], [-2.85, 4.99, 16.43], [-8.67, -1.68, 17.7], [-1.44, -0.83, 6.57], [-2.88, 8.31, 8.77], [-4.32, 7.49, 9.89], [-1.44, -0.83, 11.03], [-2.88, 8.31, 13.17], [-1.44, -0.8, 15.32], [-4.31, 7.47, 16.37], [-2.92, 8.31, 17.57], [-7.61, 3.69, 29.5], [-4.94, -4.03, 28.84], [-6.79, -5.34, 27.61], [-4.93, -4.06, 26.13], [-7.6, 3.66, 25.28], [-4.93, -4.07, 23.69], [-7.58, 3.67, 22.76], [-6.82, -5.31, 21.66], [-7.08, 3.11, 19.95], [-5.37, -4.86, 19.49], [-5.35, 0.48, 29.5], [-5.55, 2.74, 28.84], [-7.4, 1.43, 27.61], [-5.55, 2.71, 26.13], [-5.34, 0.45, 25.28], [-5.54, 2.68, 23.68], [-5.28, 0.35, 22.88], [-7.36, 1.37, 21.68], [-5.41, 0.62, 20.13], [-4.65, 2.79, 19.49], [-3.7, 4.04, 29.5], [-3.91, 6.3, 28.84], [-5.76, 4.99, 27.61], [-3.9, 6.27, 26.13], [-3.69, 4.02, 25.28], [-3.86, 6.25, 23.68], [-3.71, 3.98, 22.76], [-5.75, 4.99, 21.22], [-3.48, 4.8, 19.95], [-4.45, 7.04, 19.48], [-3.09, -2.73, 29.5], [-3.29, -0.47, 28.84], [-5.14, -1.78, 27.61], [-3.28, -0.5, 26.13], [-3.08, -2.75, 25.28], [-3.26, -0.61, 23.74], [-3.03, -2.83, 22.74], [-5.19, -1.83, 21.73], [-3.9, -2.89, 19.95], [-3.27, -0.43, 19.53], [-1.44, 0.84, 29.5], [-1.64, 3.09, 28.84], [-3.49, 1.78, 27.61], [-1.64, 3.07, 26.13], [-1.43, 0.81, 25.28], [-1.7, 3.04, 23.73], [-1.41, 0.74, 23.04], [-3.54, 1.71, 21.64], [-1.46, 0.85, 20.46], [-1.63, 3.04, 19.52], [-6.99, -3.08, 29.5], [-7.2, -0.82, 28.84], [-1.85, 5.34, 27.61], [-7.19, -0.85, 26.13], [-6.99, -3.11, 25.28], [-7.16, -0.88, 23.76], [-7.07, -3.13, 22.89], [-1.81, 5.36, 21.67], [-6.88, -3.1, 20.14], [-7.23, -0.81, 19.6], [-9.26, 0.12, 29.5], [-9.46, 2.38, 28.84], [-4.11, 8.55, 27.61], [-9.45, 2.35, 26.13], [-9.25, 0.1, 25.28], [-9.37, 2.37, 23.74], [-9.15, 0.13, 22.88], [-4.04, 8.53, 21.67], [-9.4, 0.03, 20.14], [-9.55, 2.39, 19.53]], "largest_force_eV_per_A": 0.045}, "run_times": ["structure search with the learned potential PET-MAD and D3 (174 atoms): 760 s on 16 vCPUs (AMD EPYC).", "r²SCAN+rVV10 relaxation of a slab in our DFT code, 8 runs (70 to 174 atoms): 50 to 1,772 s each on 16 vCPUs (AMD EPYC, Intel Xeon).", "r²SCAN+rVV10 single point of a slab in our DFT code, 7 runs (70 to 174 atoms): 26 to 475 s each on 16 vCPUs (AMD EPYC)."]}